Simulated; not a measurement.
{"formula": "NaMg2(SO3)2(OH)·H2O", "space_group": "P-1", "property": "band gap under pressure", "method": {"name": "r²SCAN+rVV10, from cells of slightly less and more volume with the shape and atoms relaxed, at 0 K", "program": "dft", "known_error": "In our tests of r²SCAN on nine mostly stiff crystals without moments, the gap's dE/d ln V was on average 1.0 eV from the measured one and its dE/dP 7 meV per GPa, though a soft crystal's error per GPa can be many times that."}, "notes": ["Its molecules, chains or layers are only weakly bound to one another, so the modulus, and any slope per GPa, is rough.", "The remaining notes are on the crystal's structure and ground state.", "The gap in r²SCAN+rVV10 is typically 20 to 30% too narrow, by our tests."], "caution": "Some of these results are doubtful; see the notes after them.", "values": {"gap_slope_with_pressure_meV_per_GPa": null, "gap_slope_with_log_volume_eV": null, "least_direct_gap_slope_with_log_volume_eV": null, "hydrostatic_bulk_modulus_GPa": 45.0}, "structure": {"cell": {"a": 6.278, "b": 7.675, "c": 8.815, "alpha": 100.29, "beta": 109.63, "gamma": 112.26}, "sites": [["Na", "2i", 0.0679, 0.178, 0.4141], ["Mg", "1a", 0, 0, 0], ["Mg", "1d", 0.5, 0, 0], ["Mg", "2i", 0.3186, 0.8273, 0.3102], ["H", "2i", 0.0518, 0.5567, 0.7679], ["H", "2i", 0.1167, 0.7133, 0], ["H", "2i", 0.1992, 0.4439, 0.2296], ["S", "2i", 0.2571, 0.2582, 0.7999], ["S", "2i", 0.4359, 0.6964, 0.6534], ["O", "2i", 0.0156, 0.8319, 0.3449], ["O", "2i", 0.0987, 0.5168, 0.2141], ["O", "2i", 0.2138, 0.8542, 0.0722], ["O", "2i", 0.2337, 0.0865, 0.8756], ["O", "2i", 0.2861, 0.2509, 0.2307], ["O", "2i", 0.322, 0.7466, 0.7734], ["O", "2i", 0.4054, 0.2444, 0.6977], ["O", "2i", 0.4698, 0.8596, 0.5711]], "relaxed_in": "r²SCAN+rVV10", "starting_structure": "a calculated one from the Materials Project"}, "ground_state": {"method": "r²SCAN+rVV10", "program": "dft", "energy_above_hull_meV_per_atom": 50, "band_gap_eV": 5.35, "magnetic_order": "none"}, "notes_on_the_results": {"notes": ["With 2% less and more volume (steps of 0.02 in ln V), and the shape and atoms relaxed, the pressure changes by +0.96 and −0.84 GPa, which is a bulk modulus of 45.0 GPa. Each 1% of volume changes a by 0.20%, b by 0.45% and c by 0.20%, and the angles too.", "The r²SCAN+rVV10 gap changes by +12 meV when squeezed and by −36 meV when stretched. Those make no single slope. The squeezed side alone gives a dE/d ln V of −0.62 eV and the stretched side −1.81, and neither counts as a result.", "The least direct gap changes by −4 meV when squeezed and by −18 meV when stretched. Those make no single slope. The squeezed side alone gives a dE/d ln V of 0.19 eV and the stretched side −0.91, and neither counts as a result."]}, "run_times": {"this_property": ["r²SCAN+rVV10 relaxation in a fixed cell, 11 runs (32 atoms, 120 k-points): from 18 s (1 step) to 63 s (7 steps) on 16 vCPUs (AMD EPYC), summing to 7.9 min.", "r²SCAN+rVV10 single point with band energies, 3 runs (32 atoms, 36 k-points, bands at 76 k-points): 16 to 17 s each on 16 vCPUs (AMD EPYC), summing to 49 s.", "Together these used 2.3 vCPU-hours."]}}